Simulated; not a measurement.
{"formula": "RhF6", "space_group": "Pnma", "property": "Bader charges", "method": {"name": "r²SCAN+rVV10, with Bader's analysis of the density", "program": "our DFT code", "known_error": "In our tests on over 100 crystals, our DFT code's and VASP's mean charges of an element differed by 0.01 e in the median, and by about 0.3 e at most, in perchlorates, where our DFT code's match a calculation with all the electrons."}, "notes": ["A Bader charge is not an oxidation state: in a salt it's usually smaller, and in an alloy it also counts how the atoms share the space.", "Our own script averages the atoms' charges, and gives any maximum of the density on a bond between two like atoms of a non-metal or metalloid to those atoms.", "The remaining notes are on the crystal's structure and ground state.", "Without a U, the gap in r²SCAN+rVV10 of a compound with moments on an open d shell can be several times too narrow.", "r²SCAN+rVV10 can choose the wrong magnetic order, or give one to a crystal that really has none."], "caution": "The crystal's structure or ground state is in some doubt; see the notes after the results.", "values": {"mean_charges_e": {"Rh": 2.48, "F": -0.41}, "mean_basin_volumes_Å3": {"Rh": 8.8, "F": 13.5}}, "structure": {"cell": {"a": 9.039, "b": 8.3, "c": 4.796}, "sites": [["Rh", "4c", 0.1267, 0.25, 0.0887], ["F", "4c", 0.0073, 0.25, 0.7807], ["F", "4c", 0.2452, 0.25, 0.3984], ["F", "8d", 0.011, 0.0942, 0.2479], ["F", "8d", 0.2427, 0.0944, 0.9306]], "relaxed_in": "r²SCAN+rVV10", "starting_structure": "a calculated one from the Materials Cloud three-dimensional crystals database, as copied in the data set Massive Atomic Diversity"}, "ground_state": {"method": "r²SCAN+rVV10", "program": "our DFT code", "energy_above_hull_meV_per_atom": 0, "magnetic_order": "antiferromagnetic"}, "notes_on_the_results": {"notes": ["The remaining notes are on the crystal's structure and ground state.", "An estimate puts this formula's other structure higher. It rests on a stored DFT result in our DFT code's r²SCAN, shifted by a fit to the scale of our DFT code's r²SCAN+rVV10. Only the shift depends on a structure that a learned potential relaxed.", "The ground state leaves out spin–orbit coupling, which is strong on Rh, and can change or remove the moments, and with them the order and any gap."]}, "run_times": {"this_property": ["Our DFT code, r²SCAN+rVV10 single point with Bader charges (56 atoms, 64 k-points, spin-polarised): 2.5 min on 16 vCPUs (Intel Xeon)."]}}